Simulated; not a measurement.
{"series": "on β-Si₃N₄(0001) with 6.0 NH₂ and 6.0 NH per nm²: M(OMe)₃ binds at N–H and loses OMe as MeOH", "what_changes": "the central atom M", "about": "These values are gathered from the members' own records, and the series may have further members that aren't given here. A pair of members is compared in the methods that have both. The methods disagree on it if two put it in opposite orders, each by more than any stated margin, and it's otherwise too close to tell if one is within that margin. Signs are counted likewise. A percentage is null where the mean size is within the margin. Agreement between methods doesn't show that they're right.", "quantities": [{"quantity": "the barrier from the lowest earlier minimum on the surface to the saddle, in eV", "methods_and_checks": ["Plane-wave PAW DFT on slabs in VASP 6.6.1, with no zero-point terms. A learned potential proposed the structures, r²SCAN+rVV10 converged them, and any other method is a single point on those. This sort of step missed our check against measurements. Against 4 measured apparent activation energies, of silanes with silica's OH and of water with Al–CH₃, with zero-point terms added, r²SCAN+rVV10 was off by 0.27 eV on average (31% of their mean size), and too low in 2. On the same structures the error was 0.26 eV (30%) in HSE06-D3(BJ), 0.28 eV (33%) in rev-vdW-DF2, 0.48 eV (56%) in RPBE. Of 5 differences over 0.3 eV between those cases, r²SCAN+rVV10 had the right sign in 3, and was off by 0.45 eV (55%) on average. One reference was measured in supercritical CO₂, and one is our slope through two measured rates. No barrier of a metal precursor, or on a nitride, was checked. As a rough test of energies, one molecule's ligand exchanges in r²SCAN+rVV10 released this share of a whole cycle's measured heat, which includes the film's condensation: 72% for Al₂O₃. These checks, and any counts of repeated searches, are from calculations in our DFT code, another code. On our DFT code's structures for 81 cases, VASP's barriers and energies differed from that code's by a mean 0.016 eV in r²SCAN+rVV10 (1.4% of their mean size), by 0.009 eV or less in HSE06-D3(BJ) and RPBE (under 1%), and by 0.031 eV in rev-vdW-DF2 (3%). In the 38 quickest of 64 cases that were repeated whole, r²SCAN+rVV10's values differed by a median 0.013 eV (1%). But three of those searches ended with another path or site, and had values up to fourfold, or 1.5 eV, apart. RPBE has no dispersion term, so can put a state that dispersion binds, as it does a large adsorbed molecule, far too high. The methods' agreement is therefore also counted without it. A value “on a cluster” is a hybrid's on the slab, corrected to the named method on a cluster that is cut from it, and so isn't independent of that hybrid's."], "members": [{"member": "Al (monomer)", "note": "Its own record lists a doubt. Its largest rise ends at a product far above its lowest.", "r²SCAN+rVV10": 1.14, "CCSD(T) on a cluster": 1.25, "HSE06-D3(BJ)": 1.15, "rev-vdW-DF2": 1.08, "RPBE": 1.11, "ωB97M-V on a cluster": 1.24}, {"member": "B", "r²SCAN+rVV10": 1.14, "HSE06-D3(BJ)": 1.19, "rev-vdW-DF2": 1.13, "RPBE": 1.79, "ωB97M-V on a cluster": 1.28}], "agreement": {"margin": 0.03, "all methods but CCSD(T) on a cluster and RPBE and ωB97M-V on a cluster": {"on_each_member's_sign": {"agree": 2, "disagree": 0}, "on_each_pair's_order": {"agree": 0, "disagree": 0, "too_close_to_tell": 1}}, "all methods": {"on_each_member's_sign": {"agree": 2, "disagree": 0}, "on_each_pair's_order": {"agree": 0, "disagree": 0, "too_close_to_tell": 1}}, "HSE06-D3(BJ) against r²SCAN+rVV10": {"on_each_member's_sign": {"agree": 2, "disagree": 0}, "on_each_pair's_order": {"agree": 0, "disagree": 0, "too_close_to_tell": 1}, "mean_difference": 0.03, "mean_absolute_difference_as_percent_of_the_mean_size": 2.6, "mean_absolute_difference_in_changes_between_members_as_percent_of_their_mean_size": null}, "rev-vdW-DF2 against r²SCAN+rVV10": {"on_each_member's_sign": {"agree": 2, "disagree": 0}, "on_each_pair's_order": {"agree": 0, "disagree": 0, "too_close_to_tell": 1}, "mean_difference": -0.035, "mean_absolute_difference_as_percent_of_the_mean_size": 3.1, "mean_absolute_difference_in_changes_between_members_as_percent_of_their_mean_size": null}, "RPBE against r²SCAN+rVV10": {"on_each_member's_sign": {"agree": 2, "disagree": 0}, "on_each_pair's_order": {"agree": 0, "disagree": 0, "too_close_to_tell": 1}, "mean_difference": 0.31, "mean_absolute_difference_as_percent_of_the_mean_size": 29.8, "mean_absolute_difference_in_changes_between_members_as_percent_of_their_mean_size": null}, "ωB97M-V on a cluster against r²SCAN+rVV10": {"on_each_member's_sign": {"agree": 2, "disagree": 0}, "on_each_pair's_order": {"agree": 0, "disagree": 0, "too_close_to_tell": 1}, "mean_difference": 0.12, "mean_absolute_difference_as_percent_of_the_mean_size": 10.5, "mean_absolute_difference_in_changes_between_members_as_percent_of_their_mean_size": null}}}, {"quantity": "the largest rise on the whole way from the reactants to the products, any desorption included, in eV", "methods_and_checks": ["Plane-wave PAW DFT on slabs in VASP 6.6.1, with no zero-point terms. A learned potential proposed the structures, r²SCAN+rVV10 converged them, and any other method is a single point on those. This sort of step missed our check against measurements. Against 4 measured apparent activation energies, of silanes with silica's OH and of water with Al–CH₃, with zero-point terms added, r²SCAN+rVV10 was off by 0.27 eV on average (31% of their mean size), and too low in 2. On the same structures the error was 0.26 eV (30%) in HSE06-D3(BJ), 0.28 eV (33%) in rev-vdW-DF2, 0.48 eV (56%) in RPBE. Of 5 differences over 0.3 eV between those cases, r²SCAN+rVV10 had the right sign in 3, and was off by 0.45 eV (55%) on average. One reference was measured in supercritical CO₂, and one is our slope through two measured rates. No barrier of a metal precursor, or on a nitride, was checked. As a rough test of energies, one molecule's ligand exchanges in r²SCAN+rVV10 released this share of a whole cycle's measured heat, which includes the film's condensation: 72% for Al₂O₃. These checks, and any counts of repeated searches, are from calculations in our DFT code, another code. On our DFT code's structures for 81 cases, VASP's barriers and energies differed from that code's by a mean 0.016 eV in r²SCAN+rVV10 (1.4% of their mean size), by 0.009 eV or less in HSE06-D3(BJ) and RPBE (under 1%), and by 0.031 eV in rev-vdW-DF2 (3%). In the 38 quickest of 64 cases that were repeated whole, r²SCAN+rVV10's values differed by a median 0.013 eV (1%). But three of those searches ended with another path or site, and had values up to fourfold, or 1.5 eV, apart. RPBE has no dispersion term, so can put a state that dispersion binds, as it does a large adsorbed molecule, far too high. The methods' agreement is therefore also counted without it. A value “on a cluster” is a hybrid's on the slab, corrected to the named method on a cluster that is cut from it, and so isn't independent of that hybrid's."], "members": [{"member": "Al (monomer)", "note": "Its own record lists a doubt. Its largest rise ends at a product far above its lowest.", "r²SCAN+rVV10": 2.1, "CCSD(T) on a cluster": 1.99, "HSE06-D3(BJ)": 1.98, "rev-vdW-DF2": 1.9, "RPBE": 1.26, "ωB97M-V on a cluster": 1.99}, {"member": "B", "r²SCAN+rVV10": 1.14, "HSE06-D3(BJ)": 1.19, "rev-vdW-DF2": 1.13, "RPBE": 2.06, "ωB97M-V on a cluster": 1.28}], "agreement": {"margin": 0.03, "all methods but CCSD(T) on a cluster and RPBE and ωB97M-V on a cluster": {"on_each_member's_sign": {"agree": 2, "disagree": 0}, "on_each_pair's_order": {"agree": 1, "disagree": 0}}, "all methods": {"on_each_member's_sign": {"agree": 2, "disagree": 0}, "on_each_pair's_order": {"agree": 0, "disagree": 1}}, "HSE06-D3(BJ) against r²SCAN+rVV10": {"on_each_member's_sign": {"agree": 2, "disagree": 0}, "on_each_pair's_order": {"agree": 1, "disagree": 0}, "mean_difference": -0.035, "mean_absolute_difference_as_percent_of_the_mean_size": 5.2, "mean_absolute_difference_in_changes_between_members_as_percent_of_their_mean_size": 17.7}, "rev-vdW-DF2 against r²SCAN+rVV10": {"on_each_member's_sign": {"agree": 2, "disagree": 0}, "on_each_pair's_order": {"agree": 1, "disagree": 0}, "mean_difference": -0.105, "mean_absolute_difference_as_percent_of_the_mean_size": 6.5, "mean_absolute_difference_in_changes_between_members_as_percent_of_their_mean_size": 19.8}, "RPBE against r²SCAN+rVV10": {"on_each_member's_sign": {"agree": 2, "disagree": 0}, "on_each_pair's_order": {"agree": 0, "disagree": 1}, "mean_difference": 0.04, "mean_absolute_difference_as_percent_of_the_mean_size": 54.3, "mean_absolute_difference_in_changes_between_members_as_percent_of_their_mean_size": 183.3}, "ωB97M-V on a cluster against r²SCAN+rVV10": {"on_each_member's_sign": {"agree": 2, "disagree": 0}, "on_each_pair's_order": {"agree": 1, "disagree": 0}, "mean_difference": 0.015, "mean_absolute_difference_as_percent_of_the_mean_size": 7.7, "mean_absolute_difference_in_changes_between_members_as_percent_of_their_mean_size": 26.0}}}, {"quantity": "the saddle's energy from the gas, in eV", "methods_and_checks": ["Plane-wave PAW DFT on slabs in VASP 6.6.1, with no zero-point terms. A learned potential proposed the structures, r²SCAN+rVV10 converged them, and any other method is a single point on those. This sort of step missed our check against measurements. Against 4 measured apparent activation energies, of silanes with silica's OH and of water with Al–CH₃, with zero-point terms added, r²SCAN+rVV10 was off by 0.27 eV on average (31% of their mean size), and too low in 2. On the same structures the error was 0.26 eV (30%) in HSE06-D3(BJ), 0.28 eV (33%) in rev-vdW-DF2, 0.48 eV (56%) in RPBE. Of 5 differences over 0.3 eV between those cases, r²SCAN+rVV10 had the right sign in 3, and was off by 0.45 eV (55%) on average. One reference was measured in supercritical CO₂, and one is our slope through two measured rates. No barrier of a metal precursor, or on a nitride, was checked. As a rough test of energies, one molecule's ligand exchanges in r²SCAN+rVV10 released this share of a whole cycle's measured heat, which includes the film's condensation: 72% for Al₂O₃. These checks, and any counts of repeated searches, are from calculations in our DFT code, another code. On our DFT code's structures for 81 cases, VASP's barriers and energies differed from that code's by a mean 0.016 eV in r²SCAN+rVV10 (1.4% of their mean size), by 0.009 eV or less in HSE06-D3(BJ) and RPBE (under 1%), and by 0.031 eV in rev-vdW-DF2 (3%). In the 38 quickest of 64 cases that were repeated whole, r²SCAN+rVV10's values differed by a median 0.013 eV (1%). But three of those searches ended with another path or site, and had values up to fourfold, or 1.5 eV, apart. RPBE has no dispersion term, so can put a state that dispersion binds, as it does a large adsorbed molecule, far too high. The methods' agreement is therefore also counted without it. A value “on a cluster” is a hybrid's on the slab, corrected to the named method on a cluster that is cut from it, and so isn't independent of that hybrid's."], "members": [{"member": "Al (monomer)", "note": "Its own record lists a doubt. Its largest rise ends at a product far above its lowest.", "r²SCAN+rVV10": -1.0, "CCSD(T) on a cluster": -0.88, "HSE06-D3(BJ)": -1.0, "rev-vdW-DF2": -0.85, "RPBE": 0.23, "ωB97M-V on a cluster": -0.88}, {"member": "B", "r²SCAN+rVV10": 0.57, "HSE06-D3(BJ)": 0.62, "rev-vdW-DF2": 0.62, "RPBE": 2.06, "ωB97M-V on a cluster": 0.73}], "agreement": {"margin": 0.03, "all methods but CCSD(T) on a cluster and RPBE and ωB97M-V on a cluster": {"on_each_member's_sign": {"agree": 2, "disagree": 0}, "on_each_pair's_order": {"agree": 1, "disagree": 0}}, "all methods": {"on_each_member's_sign": {"agree": 1, "disagree": 1}, "on_each_pair's_order": {"agree": 1, "disagree": 0}}, "HSE06-D3(BJ) against r²SCAN+rVV10": {"on_each_member's_sign": {"agree": 2, "disagree": 0}, "on_each_pair's_order": {"agree": 1, "disagree": 0}, "mean_difference": 0.025, "mean_absolute_difference_as_percent_of_the_mean_size": 3.2, "mean_absolute_difference_in_changes_between_members_as_percent_of_their_mean_size": 3.2}, "rev-vdW-DF2 against r²SCAN+rVV10": {"on_each_member's_sign": {"agree": 2, "disagree": 0}, "on_each_pair's_order": {"agree": 1, "disagree": 0}, "mean_difference": 0.1, "mean_absolute_difference_as_percent_of_the_mean_size": 12.7, "mean_absolute_difference_in_changes_between_members_as_percent_of_their_mean_size": 6.4}, "RPBE against r²SCAN+rVV10": {"on_each_member's_sign": {"agree": 1, "disagree": 1}, "on_each_pair's_order": {"agree": 1, "disagree": 0}, "mean_difference": 1.36, "mean_absolute_difference_as_percent_of_the_mean_size": 173.2, "mean_absolute_difference_in_changes_between_members_as_percent_of_their_mean_size": 16.6}, "ωB97M-V on a cluster against r²SCAN+rVV10": {"on_each_member's_sign": {"agree": 2, "disagree": 0}, "on_each_pair's_order": {"agree": 1, "disagree": 0}, "mean_difference": 0.14, "mean_absolute_difference_as_percent_of_the_mean_size": 17.8, "mean_absolute_difference_in_changes_between_members_as_percent_of_their_mean_size": 2.5}}}, {"quantity": "the adsorption energy, in eV", "methods_and_checks": ["Plane-wave PAW DFT on slabs in VASP 6.6.1, with no zero-point terms. A learned potential proposed the structures, r²SCAN+rVV10 converged them, and any other method is a single point on those. This sort of step missed our check against measurements. Against 4 measured apparent activation energies, of silanes with silica's OH and of water with Al–CH₃, with zero-point terms added, r²SCAN+rVV10 was off by 0.27 eV on average (31% of their mean size), and too low in 2. On the same structures the error was 0.26 eV (30%) in HSE06-D3(BJ), 0.28 eV (33%) in rev-vdW-DF2, 0.48 eV (56%) in RPBE. Of 5 differences over 0.3 eV between those cases, r²SCAN+rVV10 had the right sign in 3, and was off by 0.45 eV (55%) on average. One reference was measured in supercritical CO₂, and one is our slope through two measured rates. No barrier of a metal precursor, or on a nitride, was checked. As a rough test of energies, one molecule's ligand exchanges in r²SCAN+rVV10 released this share of a whole cycle's measured heat, which includes the film's condensation: 72% for Al₂O₃. These checks, and any counts of repeated searches, are from calculations in our DFT code, another code. On our DFT code's structures for 81 cases, VASP's barriers and energies differed from that code's by a mean 0.016 eV in r²SCAN+rVV10 (1.4% of their mean size), by 0.009 eV or less in HSE06-D3(BJ) and RPBE (under 1%), and by 0.031 eV in rev-vdW-DF2 (3%). In the 38 quickest of 64 cases that were repeated whole, r²SCAN+rVV10's values differed by a median 0.013 eV (1%). But three of those searches ended with another path or site, and had values up to fourfold, or 1.5 eV, apart. RPBE has no dispersion term, so can put a state that dispersion binds, as it does a large adsorbed molecule, far too high. The methods' agreement is therefore also counted without it. A value “on a cluster” is a hybrid's on the slab, corrected to the named method on a cluster that is cut from it, and so isn't independent of that hybrid's."], "members": [{"member": "Al (monomer)", "note": "Its own record lists a doubt. Its largest rise ends at a product far above its lowest.", "r²SCAN+rVV10": -2.14, "CCSD(T) on a cluster": -2.12, "HSE06-D3(BJ)": -2.15, "rev-vdW-DF2": -1.92, "RPBE": -0.88, "ωB97M-V on a cluster": -2.12}, {"member": "B", "r²SCAN+rVV10": -0.57, "HSE06-D3(BJ)": -0.57, "rev-vdW-DF2": -0.51, "RPBE": 0.27, "ωB97M-V on a cluster": -0.55}], "agreement": {"margin": 0.03, "all methods but CCSD(T) on a cluster and RPBE and ωB97M-V on a cluster": {"on_each_member's_sign": {"agree": 2, "disagree": 0}, "on_each_pair's_order": {"agree": 1, "disagree": 0}}, "all methods": {"on_each_member's_sign": {"agree": 1, "disagree": 1}, "on_each_pair's_order": {"agree": 1, "disagree": 0}}, "HSE06-D3(BJ) against r²SCAN+rVV10": {"on_each_member's_sign": {"agree": 2, "disagree": 0}, "on_each_pair's_order": {"agree": 1, "disagree": 0}, "mean_difference": -0.005, "mean_absolute_difference_as_percent_of_the_mean_size": 0.4, "mean_absolute_difference_in_changes_between_members_as_percent_of_their_mean_size": 0.6}, "rev-vdW-DF2 against r²SCAN+rVV10": {"on_each_member's_sign": {"agree": 2, "disagree": 0}, "on_each_pair's_order": {"agree": 1, "disagree": 0}, "mean_difference": 0.14, "mean_absolute_difference_as_percent_of_the_mean_size": 10.3, "mean_absolute_difference_in_changes_between_members_as_percent_of_their_mean_size": 10.2}, "RPBE against r²SCAN+rVV10": {"on_each_member's_sign": {"agree": 1, "disagree": 1}, "on_each_pair's_order": {"agree": 1, "disagree": 0}, "mean_difference": 1.05, "mean_absolute_difference_as_percent_of_the_mean_size": 77.5, "mean_absolute_difference_in_changes_between_members_as_percent_of_their_mean_size": 26.8}, "ωB97M-V on a cluster against r²SCAN+rVV10": {"on_each_member's_sign": {"agree": 2, "disagree": 0}, "on_each_pair's_order": {"agree": 1, "disagree": 0}, "mean_difference": 0.02, "mean_absolute_difference_as_percent_of_the_mean_size": 1.5, "mean_absolute_difference_in_changes_between_members_as_percent_of_their_mean_size": 0.0}}}, {"quantity": "the reaction energy, in eV", "methods_and_checks": ["Plane-wave PAW DFT on slabs in VASP 6.6.1, with no zero-point terms. A learned potential proposed the structures, r²SCAN+rVV10 converged them, and any other method is a single point on those. This sort of step missed our check against measurements. Against 4 measured apparent activation energies, of silanes with silica's OH and of water with Al–CH₃, with zero-point terms added, r²SCAN+rVV10 was off by 0.27 eV on average (31% of their mean size), and too low in 2. On the same structures the error was 0.26 eV (30%) in HSE06-D3(BJ), 0.28 eV (33%) in rev-vdW-DF2, 0.48 eV (56%) in RPBE. Of 5 differences over 0.3 eV between those cases, r²SCAN+rVV10 had the right sign in 3, and was off by 0.45 eV (55%) on average. One reference was measured in supercritical CO₂, and one is our slope through two measured rates. No barrier of a metal precursor, or on a nitride, was checked. As a rough test of energies, one molecule's ligand exchanges in r²SCAN+rVV10 released this share of a whole cycle's measured heat, which includes the film's condensation: 72% for Al₂O₃. These checks, and any counts of repeated searches, are from calculations in our DFT code, another code. On our DFT code's structures for 81 cases, VASP's barriers and energies differed from that code's by a mean 0.016 eV in r²SCAN+rVV10 (1.4% of their mean size), by 0.009 eV or less in HSE06-D3(BJ) and RPBE (under 1%), and by 0.031 eV in rev-vdW-DF2 (3%). In the 38 quickest of 64 cases that were repeated whole, r²SCAN+rVV10's values differed by a median 0.013 eV (1%). But three of those searches ended with another path or site, and had values up to fourfold, or 1.5 eV, apart. RPBE has no dispersion term, so can put a state that dispersion binds, as it does a large adsorbed molecule, far too high. The methods' agreement is therefore also counted without it. A value “on a cluster” is a hybrid's on the slab, corrected to the named method on a cluster that is cut from it, and so isn't independent of that hybrid's."], "members": [{"member": "Al (monomer)", "note": "Its own record lists a doubt. Its largest rise ends at a product far above its lowest.", "r²SCAN+rVV10": -1.32, "HSE06-D3(BJ)": -1.39, "rev-vdW-DF2": -1.14, "RPBE": -0.05}, {"member": "B", "r²SCAN+rVV10": 0.03, "HSE06-D3(BJ)": -0.06, "rev-vdW-DF2": 0.04, "RPBE": 0.48, "ωB97M-V on a cluster": 0.01}], "agreement": {"margin": 0.03, "all methods but RPBE and ωB97M-V on a cluster": {"on_each_member's_sign": {"agree": 1, "disagree": 1}, "on_each_pair's_order": {"agree": 1, "disagree": 0}}, "all methods": {"on_each_member's_sign": {"agree": 1, "disagree": 1}, "on_each_pair's_order": {"agree": 1, "disagree": 0}}, "HSE06-D3(BJ) against r²SCAN+rVV10": {"on_each_member's_sign": {"agree": 1, "disagree": 0, "too_close_to_tell": 1}, "on_each_pair's_order": {"agree": 1, "disagree": 0}, "mean_difference": -0.08, "mean_absolute_difference_as_percent_of_the_mean_size": 11.9, "mean_absolute_difference_in_changes_between_members_as_percent_of_their_mean_size": 1.5}, "rev-vdW-DF2 against r²SCAN+rVV10": {"on_each_member's_sign": {"agree": 1, "disagree": 0, "too_close_to_tell": 1}, "on_each_pair's_order": {"agree": 1, "disagree": 0}, "mean_difference": 0.095, "mean_absolute_difference_as_percent_of_the_mean_size": 14.1, "mean_absolute_difference_in_changes_between_members_as_percent_of_their_mean_size": 12.6}, "RPBE against r²SCAN+rVV10": {"on_each_member's_sign": {"agree": 1, "disagree": 0, "too_close_to_tell": 1}, "on_each_pair's_order": {"agree": 1, "disagree": 0}, "mean_difference": 0.86, "mean_absolute_difference_as_percent_of_the_mean_size": 127.4, "mean_absolute_difference_in_changes_between_members_as_percent_of_their_mean_size": 60.7}}}]}